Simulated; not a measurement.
{"subject": "Segregation of Cu in place of Sc to the Σ11 (113)[1-10] symmetric tilt boundary of Al3Sc (L12)", "series": ["Guests in place of Sc at the Σ11 (113)[1-10] symmetric tilt boundary of Al3Sc (L12), in which the guest changes", "Cu in place of Sc at the grain boundaries of Al3Sc (L12), in which the boundary changes"], "method": "Plane-wave PAW r²SCAN, at a cutoff of 450 eV, with no spin–orbit coupling, zero-point energy or entropy. The periodic cell has 176 sites and one guest for every 1.11 nm² of the boundary, 10.0 Å from its images. Its size is fixed, and its second boundary, whose atoms are held, is 13.8 Å away. The learned potential PET-MAD proposed forms at the boundary from 34 starts. r²SCAN relaxed 5 of those forms, mostly the likeliest to be lowest. The perfect crystal, in a cell of 108 sites, was searched likewise. Throughout, the perfect crystal included, the guest replaces one Sc atom. It may prefer another sort of site, which isn't compared here. A guest beside a vacancy wasn't tried, and a large one may lie lower there. Relaxations ran to 0.015 eV/Å, looser than the program's default, on 4 k-points with a Gaussian smearing of 0.25 eV. Each energy is a single point on 18 k-points, at a smearing of 0.15 eV, with a search for lower electronic states, extrapolated to no smearing. In those the program solves a few k-points and interpolates to the rest, which isn't its default, and the search's trials take a coarser mesh. The other cells' meshes are about as dense. The other methods are such single points on r²SCAN's lowest structures, scaled to their own volume of Al3Sc: PBEsol (360 eV, lengths × 0.9961) and RPBE (360 eV, lengths × 1.0128). Neighbours are an element's atoms up to 1.25 times as far as its nearest. A segregation energy is a form's energy less that of the guest's lowest form in the perfect crystal, so a negative one means that the boundary binds it. Whether the guest would dissolve or precipitate isn't tested.", "known_errors": "In our tests on 6 cases in conducting compounds, twice the area moved the lowest segregation energy by 0.03 eV on average (3% of the mean size, and at most 0.05 eV), and the change in the work of separation by 0.02 eV on average (2% of the mean size, and at most 0.03 eV). Harder searches on other potentials found a form over 0.05 eV lower, in the bulk or at the boundary, in 1 of 20 random cases, and on the faces in 1 of 20. The wider cells were of NiAl, RuAl and TiN, the searches were in those, ZrN and TaN, and neither had a silicide or an antisite.", "lab_check": "Too few measurements could be compared to pass or fail our segregation energies in conducting compounds. Against the only one, a loosely measured free energy in NiAl, r²SCAN bound the guest too strongly, by 438% of the measured size.", "clean_boundary": {"method": "r²SCAN", "crystal": "L12", "sigma": 11, "disorientation_deg": 50.48, "energy_J_m2": 0.538, "excess_volume_A": 0.29, "work_of_separation_J_m2": 2.57, "roomiest_hole_radius_A": 2.23, "roomiest_hole_radius_in_the_bulk_A": 2.04, "repeat_in_coincidence_cells": 1, "found_by": "A search of 1,468 trials on interatomic potentials, ranked by the learned PET-MAD, varied the grains' slide, the boundary's number of atoms and its repeat, at the crystal's composition. r²SCAN relaxed the lowest candidates, and this is the lowest of those that ended soundly, or the simplest that ties with it."}, "in_the_perfect_crystal": [{"form": "in place of Sc", "r²SCAN": {"site_without_the_guest": {"neighbours": "12 Al at a mean 2.89 Å", "Voronoi_volume_A3": 17.1}, "guest_off_that_site_A": 0.48, "guest_to_neighbours_A": {"Al": [2.56, 2.56, 2.56, 2.57, 2.83, 2.83, 2.85, 2.86, 3.16, 3.16, 3.16, 3.18]}, "guest_Voronoi_volume_A3": 15.9, "largest_move_of_the_host_A": 0.09, "guest_Bader_charge_e": -0.92}}], "at_the_boundary": [{"form": "in place of Sc, 1.5 Å from the plane", "such_places_per_nm2": 3.61, "r²SCAN": {"site_without_the_guest": {"neighbours": "10 Al at a mean 2.91 Å and 1 Sc at a mean 2.94 Å", "Voronoi_volume_A3": 18.3}, "guest_off_that_site_A": 0.57, "guest_to_neighbours_A": {"Al": [2.41, 2.61, 2.61, 2.7, 2.71, 2.74, 2.76], "Sc": [2.87]}, "guest_Voronoi_volume_A3": 16.1, "largest_move_of_the_host_A": 0.27, "guest_Bader_charge_e": -1.29, "segregation_energy_eV": -1.12}}, {"form": "in place of Sc, on the plane (the roomiest site)", "such_places_per_nm2": 1.81, "r²SCAN": {"site_without_the_guest": {"neighbours": "12 Al at a mean 2.95 Å", "Voronoi_volume_A3": 18.6}, "guest_off_that_site_A": 1.42, "guest_to_neighbours_A": {"Al": [2.34, 2.41, 2.41, 2.6, 2.6], "Sc": [2.86, 2.86]}, "guest_Voronoi_volume_A3": 17.1, "largest_move_of_the_host_A": 0.17, "guest_Bader_charge_e": -2.1, "segregation_energy_eV": -0.24}}, {"form": "in place of Sc, 2.1 Å from the plane", "such_places_per_nm2": 3.61, "r²SCAN": {"site_without_the_guest": {"neighbours": "12 Al at a mean 2.90 Å", "Voronoi_volume_A3": 17.3}, "guest_off_that_site_A": 0.73, "guest_to_neighbours_A": {"Al": [2.45, 2.51, 2.52, 2.63, 2.71, 2.72, 2.98]}, "guest_Voronoi_volume_A3": 16.1, "largest_move_of_the_host_A": 0.15, "guest_Bader_charge_e": -1.28, "segregation_energy_eV": -0.05}}, {"form": "in place of Sc, 3.2 Å from the plane (the tightest site)", "such_places_per_nm2": 3.61, "r²SCAN": {"site_without_the_guest": {"neighbours": "12 Al at a mean 2.89 Å", "Voronoi_volume_A3": 17.1}, "guest_off_that_site_A": 0.67, "guest_to_neighbours_A": {"Al": [2.48, 2.48, 2.52, 2.53, 2.7, 2.86, 2.87, 3.0]}, "guest_Voronoi_volume_A3": 16.0, "largest_move_of_the_host_A": 0.11, "guest_Bader_charge_e": -1.42, "segregation_energy_eV": 0.02}}], "lowest_form": {"segregation_energy_eV": {"r²SCAN": -1.12, "PBEsol": -1.0, "RPBE": -0.92}, "agreement": "The methods agree on the sign. In r²SCAN, PBEsol and RPBE the boundary binds the guest. They span 0.20 eV, or 18% of the largest."}, "cohesion": {"method": "The cell is parted at the weakest cut that was found for the clean boundary (others may be as weak) by 13 Å of vacuum, with a dipole correction, and relaxed. The change in the work of separation is the guest's energy on the faces less that in its lowest form at the boundary (Rice and Wang's measure), so a positive one strengthens it and a negative one embrittles it. This is ideal brittle parting, with no plasticity, and it matters only as far as the guest gathers there. r²SCAN relaxed 3 of the potential's forms on the faces.", "lab_check": "Too few measurements could be compared to pass or fail our changes to cohesion in conducting compounds. r²SCAN had the right sign for 0 of 2 guests that mechanical tests find to strengthen NiAl's boundaries, or for 2 of 2 with the guest left where the cut finds it. No other compound was checked.", "with_the_guest_in_its_lowest_form_on_or_just_under_either_face": {"form": "in place of Sc, 0.6 Å beneath the outermost plane of a face that ends in Al and Sc, though open to the vacuum", "r²SCAN": {"site_without_the_guest": {"neighbours": "7 Al at a mean 2.88 Å"}, "guest_off_that_site_A": 0.63, "guest_to_neighbours_A": {"Al": [2.44, 2.45, 2.54, 2.55, 2.69, 2.85, 2.88]}, "largest_move_of_the_host_A": 0.17, "guest_Bader_charge_e": -1.42, "change_in_work_function_eV": 0.26, "segregation_energy_eV": -1.3}, "change_in_work_of_separation_eV_per_guest": {"r²SCAN": -0.18, "PBEsol": -0.26, "RPBE": -0.17}, "at_this_coverage": {"r²SCAN": {"J_m2": -0.03, "percent_of_the_clean_work": -1.0}}, "agreement": "The methods agree on the sign. In r²SCAN, PBEsol and RPBE it lowers the work of separation of the boundary. They span 0.09 eV, or 35% of the largest."}, "with_the_guest_left_where_that_cut_finds_it": "the same form"}, "structure": {"about": "The lowest form at the boundary, relaxed in r²SCAN, in Å, from the guest outwards. The boundary is normal to z.", "cell": [[11.559, 0.0, 0.0], [-2.89, 9.584, 0.0], [0.0, 0.0, 27.679]], "atoms": "Cu 0.00 0.00 0.00; Al 0.01 -2.18 -1.02; Al -1.40 0.12 -2.20; Al 1.42 0.12 -2.19; Al -1.46 -1.67 1.55; Al 1.48 -1.66 1.55; Al -2.67 0.54 0.28; Al 2.69 0.55 0.28; Sc 0.01 0.62 2.80; Al -1.37 2.69 -0.88; Al 1.40 2.70 -0.88; Sc -2.89 -2.06 -1.03; Al 0.01 3.36 1.58; Sc 2.91 -2.06 -1.03; Sc 0.01 2.31 -3.45; Al -2.91 0.58 2.97; Al 2.93 0.58 2.97; Al 1.46 -4.20 0.23; Al -1.44 -4.21 0.23; Al -1.43 -2.51 -3.47; Al 1.46 -2.51 -3.47; Al 0.01 -2.03 4.08; Sc -2.89 3.16 1.60; Sc 2.92 3.17 1.61; Al 0.01 -0.32 -4.68; Al -4.28 -1.58 1.58; Al -4.29 0.11 -2.22; Al 4.30 -1.58 1.59; Al 4.32 0.12 -2.22; Al -2.86 2.27 -3.43; Al 2.89 2.29 -3.43; Al -1.43 2.78 4.10; Al 1.45 2.78 4.10; Al -4.28 2.74 -0.94; Al 4.30 2.75 -0.94; Sc 0.02 -4.71 -2.25; Al 1.47 -4.17 2.94; Al -1.45 -4.20 2.94; Sc -2.88 -2.02 4.19; Sc 2.90 -2.01 4.20; Sc -2.87 -0.33 -4.69; Sc 2.90 -0.32 -4.69; Al -1.42 0.14 5.37; Al 1.43 0.15 5.37; Sc -5.77 0.57 0.15; Al -2.88 -4.69 -2.20; Al 2.90 -4.70 -2.20; Al -4.32 -4.20 0.24; Al 4.35 -4.19 0.24; Al -4.32 -2.50 -3.47; Al 4.35 -2.50 -3.47; Al 5.79 -2.07 -0.96; Al -1.43 1.85 -5.93; Al 1.46 1.86 -5.93; Sc -5.77 0.56 3.08; Al -4.32 2.78 4.14; Sc 0.01 -2.93 -5.93; Al 4.34 2.78 4.14; Al -1.43 4.46 -4.70; Al 1.46 4.47 -4.70; Al 4.34 -4.16 2.94; Al -4.31 -4.18 2.94; Al -5.77 3.24 1.58; Al -4.32 0.13 5.44; Al 4.34 0.13 5.44; Sc 0.01 2.32 6.61; Sc -5.77 2.28 -3.40; Sc 0.01 -4.65 5.40; Al -2.88 -2.94 -5.93; Al -1.43 -2.47 6.63; Al 1.45 -2.47 6.63; Al 2.90 -2.94 -5.93; Al -1.44 -0.76 -7.17; Al 1.46 -0.76 -7.17; Al 5.79 -2.08 4.15; Al 5.79 -0.32 -4.69; Al -4.33 1.86 -5.93; Al -2.88 2.31 6.61; Al 4.35 1.86 -5.92; Al 2.90 2.31 6.62; Al 2.90 -4.65 5.38; Al -2.88 -4.65 5.40; Sc 5.79 -4.67 -2.23; Al -4.33 4.46 -4.70; Al 4.35 4.46 -4.70; Al 0.01 -0.30 7.87; Sc 0.01 4.03 -7.19; Al -4.33 -2.49 6.65; Al 4.35 -2.49 6.65; Sc -2.87 -0.30 7.87; Sc 2.89 -0.30 7.87; Al -4.32 -0.75 -7.17; Al 4.34 -0.75 -7.17; Al 0.01 1.42 -8.43; Al -2.88 4.04 -7.19; Al 2.90 4.04 -7.19; Sc 5.79 -2.93 -5.93; Sc -2.88 1.42 -8.41; Sc 2.90 1.42 -8.40; Sc -5.77 2.31 6.62; Al -1.43 -3.37 -8.39; Al 1.46 -3.37 -8.39; Al -1.44 4.48 7.87; Al 1.45 4.48 7.88; Sc 5.79 -4.66 5.41; Al -1.43 1.88 9.11; Al 1.45 1.88 9.11; Sc 0.01 -2.92 9.10; Sc 0.01 -1.22 -9.63; Al 5.79 -0.30 7.90; Al -2.88 -2.93 9.10; Al 2.90 -2.92 9.10; Al -4.33 -3.37 -8.39; Al 4.35 -3.37 -8.39; Al -4.32 4.48 7.88; Al 4.35 4.48 7.88; Sc -5.77 4.03 -7.20; Al -2.88 -1.16 -9.68; Al 2.90 -1.16 -9.68; Al -4.32 1.88 9.11; Al 4.34 1.87 9.11; Al -5.77 1.42 -8.43; Al -1.44 3.56 -9.69; Al 1.46 3.56 -9.69; Al -1.44 -0.74 10.35; Al 1.46 -0.74 10.35; Al -1.42 0.95 -10.90; Al 1.45 0.95 -10.90; Sc 0.01 4.04 10.37; Sc 5.79 -2.92 9.12; Al -4.31 3.56 -9.69; Al 4.34 3.56 -9.69; Al -4.32 -0.74 10.35; Al 4.34 -0.74 10.35; Sc 5.79 -1.21 -9.63; Al -2.88 4.05 10.37; Al 2.90 4.05 10.37; Al 0.01 -3.81 -10.86; Al 0.01 1.43 11.61; Al -4.33 0.95 -10.90; Al 4.36 0.95 -10.90; Sc -2.88 -3.81 -10.78; Sc 2.90 -3.81 -10.78; Sc -2.88 1.43 11.59; Sc 2.90 1.43 11.59; Al -1.43 -3.36 11.57; Al 1.45 -3.36 11.57; Al -1.40 -1.64 -12.25; Al 1.42 -1.64 -12.25; Sc -5.77 4.04 10.38; Al 0.01 3.08 -12.25; Al -4.32 -3.36 11.57; Al 4.35 -3.36 11.57; Sc 0.01 -1.21 12.81; Al 5.79 -3.81 -10.86; Sc -2.88 3.21 -12.25; Sc 2.90 3.21 -12.25; Al -5.77 1.43 11.61; Al -4.36 -1.64 -12.25; Al 4.38 -1.64 -12.25; Al -2.88 -1.16 12.87; Al 2.90 -1.16 12.86; Al -1.44 3.57 12.87; Al 1.46 3.57 12.87; Al -1.42 0.95 -13.60; Al 1.45 0.95 -13.60; Al -5.77 3.08 -12.25; Al -4.31 3.57 12.87; Al 4.34 3.57 12.87; Sc 5.79 -1.21 12.81; Al 0.01 -3.81 -13.64; Al -4.33 0.95 -13.60; Al 4.36 0.95 -13.60; Sc -2.88 -3.81 -13.72; Sc 2.90 -3.81 -13.72; Al 5.79 -3.81 -13.64"}, "run_times": ["relaxations with the learned potential PET-MAD, which propose the guest's sites, 3 runs (108 to 176 atoms): 149 to 283 s each on 16 vCPUs (AMD EPYC).", "r²SCAN relaxation, 15 runs (108 to 176 atoms): 72 to 977 s each on 8 vCPUs (AMD EPYC, Intel Xeon).", "r²SCAN single point, with a search for lower electronic states, in the DFT code, 2 runs (108 atoms): 221 to 531 s each on 8 vCPUs (AMD EPYC, Intel Xeon).", "PBEsol stresses of the perfect crystal, for its lattice, in the DFT code (4 atoms): 5 s on 16 vCPUs (AMD EPYC).", "PBEsol single point, with a search for lower electronic states, in the DFT code, 2 runs (108 atoms): 75 to 266 s each on 8 vCPUs (AMD EPYC, Intel Xeon).", "RPBE stresses of the perfect crystal, for its lattice, in the DFT code (4 atoms): 5 s on 16 vCPUs (AMD EPYC).", "RPBE single point, with a search for lower electronic states, in the DFT code, 2 runs (108 atoms): 100 to 259 s each on 8 vCPUs (AMD EPYC, Intel Xeon).", "r²SCAN single point, with a search for lower electronic states, in the DFT code, 5 runs (176 atoms): 1,150 to 3,337 s each on 16 vCPUs (AMD EPYC, Intel Xeon).", "PBEsol single point, with a search for lower electronic states, in the DFT code, 2 runs (176 atoms): 345 to 708 s each on 16 vCPUs (Intel Xeon).", "RPBE single point, with a search for lower electronic states, in the DFT code, 2 runs (176 atoms): 517 to 745 s each on 16 vCPUs (Intel Xeon).", "r²SCAN single point, with a search for lower electronic states, in the DFT code, in which at least one calculation stopped for want of memory: 125 s on 16 vCPUs (AMD EPYC).", "r²SCAN single point, with a search for lower electronic states, in the DFT code, 2 runs (176 atoms): 58 to 65 s each on one H100.", "PBEsol single point, with a search for lower electronic states, in the DFT code, 2 runs (176 atoms): 31 to 41 s each on one H100.", "RPBE single point, with a search for lower electronic states, in the DFT code, 2 runs (176 atoms): 28 to 31 s each on one H100."]}